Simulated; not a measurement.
{"formula": "Rb2SrCu3F12", "space_group": "C2/m", "property": "magnetic ground state among collinear orders", "method": {"name": "r²SCAN", "program": "dft", "known_error": "On oxides and halides that come out as metals without a U in our tests, it told rightly whether a magnet has a net moment or is an antiferromagnet in 25 of 44, and gave moments to 32 of 38 that have no magnetic order. Its competing phases and elements may have used any of our builds. Put on one zero, their energies agreed within 0.13 meV per atom in nine of ten, but about one magnetic run in fifty ended in another state."}, "notes": ["The moments are spins alone, and a site's is that within a sphere whose radius is about 0.4 of its atom's shortest bond.", "A label such as Cu2 counts that element's sites, in the structure's order.", "The polarisation is averaged over about 0.1 eV.", "Without a U, r²SCAN can turn an insulating oxide or halide with moments into a metal.", "r²SCAN can give a metal moments that are too large, or that the real one lacks, and can choose the wrong order."], "caution": "Some of these results are doubtful; see the notes after them.", "values": {"magnetic_order": "ferrimagnetic", "kind_of_order_is_decided_in_this_method": false, "net_moment_μB_per_formula_unit": 1.36, "magnetisation_T": 0.059, "site_moments_μB": {"Cu2": 1.01, "Cu1": -1.08, "F2": 0.13, "F1": -0.11, "F4": 0.1}, "spin_polarisation_at_fermi_level_percent": 35, "list_of_orders": [{"order": "spins opposed in 2/3 of the Cu–Cu pairs at 3.69 Å, 1/3 at 6.03 Å and 2/3 at 6.39 Å", "energy_meV_per_magnetic_atom": -18.1}, {"order": "the ground state's order (spins opposed in 2/3 of the Cu–Cu pairs at 3.69 Å, 2/3 at 6.03 Å and 2/3 at 6.39 Å)", "energy_meV_per_magnetic_atom": -17.0}, {"order": "spins opposed in 2/3 of the Cu–Cu pairs at 3.69 Å, 1/3 at 6.03 Å and 1/3 at 6.39 Å", "energy_meV_per_magnetic_atom": -11.2}, {"order": "spins opposed in 2/3 of the Cu–Cu pairs at 3.69 Å, 2/3 at 6.03 Å and 1/3 at 6.39 Å", "energy_meV_per_magnetic_atom": -11.2}, {"order": "parallel spins", "energy_meV_per_magnetic_atom": 0}]}, "structure": {"cell": {"a": 12.007, "b": 7.435, "c": 7.201, "beta": 123.44}, "sites": [["Rb", "4i", 0.4026, 0, 0.6386], ["Sr", "2a", 0, 0, 0], ["Cu", "2c", 0, 0, 0.5], ["Cu", "4e", 0.25, 0.25, 0], ["F", "4i", 0.1193, 0, 0.4096], ["F", "4i", 0.2655, 0, 0.1034], ["F", "8j", 0.0952, 0.1891, 0.7126], ["F", "8j", 0.1345, 0.2823, 0.0927]], "relaxed_in": "r²SCAN", "starting_structure": "a calculated one from the Alexandria database"}, "ground_state": {"method": "r²SCAN", "program": "dft", "energy_above_hull_meV_per_atom": 1}, "notes_on_the_results": {"notes": ["By their coarse meshes of k-points, the list's energies can be several meV off.", "The crystal's relaxation began in space group R-3m with 18 atoms in the primitive cell, and didn't keep that symmetry.", "The magnetic order is undecided, since the lowest states are too close to rank with confidence. One of them has opposed spins and no net moment, and the values are for another. Spins are opposed in all of the Cu1–Cu2 pairs at 3.68 Å and in none of the Cu2–Cu2 pairs at 3.72 Å. The pairs that F bridges at over 140° are Cu–F–Cu at 3.68 Å (146°), all opposed; and Cu–F–Cu at 3.72 Å (141°), all parallel.", "This is the lowest state found from eight collinear starts. The list's distances and energies, per Cu, are from rougher runs with fewer k-points, on the structure relaxed from parallel spins. With the two compared states relaxed and with the full k-points, this state lies 27 meV per Cu below parallel spins. The order that is lowest in the list ends 0.8 meV per Cu above this one. The list leaves out further states, from −2.9 up.", "By our own fit to the orders' energies, the Cu–Cu pairs at 3.69 Å favour opposed spins, yet this order has 1/3 of them parallel. So a non-collinear order, which this search leaves out, may be lower on the undistorted crystal, although this order's distortion can make up for that.", "The ground state's Fermi level lies about 0.5 eV above a gap of about 0.4 eV, with 1 electron between them for every 18 atoms. It isn't a half-metal: the majority spin has a gap of 0.79 eV, but the Fermi level lies 0.07 eV above it."]}}